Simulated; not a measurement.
{"formula": "Sc3Ag2Al", "space_group": "Cmmm", "property": "electric field gradients and quadrupole couplings", "method": {"name": "r²SCAN", "program": "dft", "known_error": "In our tests on 74 crystals, 83 quadrupole couplings of various elements lay typically 10% from the measured ones, and within 25% four times in five, though small ones can be far off."}, "notes": ["The gradients are for atoms at rest. Vzz is the tensor's principal value of largest size. A coupling is the size of eQVzz/h, for the isotope's tabulated quadrupole moment Q (Stone, IAEA, INDC(NDS)-0833, 2021). A site's number counts its element's sites in the structure's order."], "caution": "Some of these results are doubtful; see the notes after them.", "structure": {"cell": {"a": 4.832, "b": 14.514, "c": 3.391}, "sites": [["Sc", "2a", 0, 0, 0], ["Sc", "4i", 0, 0.3318, 0], ["Ag", "4j", 0, 0.1596, 0.5], ["Al", "2c", 0.5, 0, 0.5]], "relaxed_in": "r²SCAN", "starting_structure": "a guess, made by putting other elements into another crystal's structure, and relaxing or resizing it with learned potentials"}, "values": {"sites": {"Sc1": {"Vzz_1e21_V_per_m2": 0.7, "asymmetry": 0.37, "isotope": "45Sc", "quadrupole_coupling_size_MHz": 3.71, "highest_NQR_line_MHz": 0.785}, "Sc2": {"Vzz_1e21_V_per_m2": -0.59, "asymmetry": 0.8, "isotope": "45Sc", "quadrupole_coupling_size_MHz": 3.13, "highest_NQR_line_MHz": 0.624}, "Ag": {"Vzz_1e21_V_per_m2": -0.69, "asymmetry": 0.68}, "Al": {"Vzz_1e21_V_per_m2": 0.58, "asymmetry": 0.41, "Vzz_axis": "along c", "isotope": "27Al", "quadrupole_coupling_size_MHz": 2.07, "highest_NQR_line_MHz": 0.602}}}, "ground_state": {"method": "r²SCAN", "program": "dft", "energy_above_hull_meV_per_atom": 0, "magnetic_order": "none"}, "notes_on_the_results": {"notes": ["By Löwdin's projections, Al's p orbital along the axis of Vzz holds 0.84 electrons, and the two across it 1.02 each on average. These counts move charge from anions to cations, so they compare only between sites with like neighbours, and to about 0.03 electron. In our tests an imbalance of under 0.2 electron followed the gradient poorly.", "At Sc1, Sc2 and Ag, a coarser mesh of k-points may change the gradient by up to a quarter, or by 0.04 × 10²¹ V/m² where it is small.", "Where the asymmetry is near 1, Vzz's sign and axis say little.", "The remaining notes are on the crystal's structure and ground state.", "Learned potentials relaxed some other structures of this formula and put them higher, and DFT didn't calculate them, so one may still be lower."]}, "run_times": {"this_property": ["r²SCAN single point with electric field gradients, 2 runs (6 atoms): 11 s (1,650 k-points) and 16 s (3,264 k-points) on 16 vCPUs (AMD EPYC).", "r²SCAN single point (6 atoms, 720 k-points): 20 s on 4 vCPUs (AMD EPYC).", "Together these used 8.5 vCPU-minutes."]}}